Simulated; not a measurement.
{"formula": "Sr3CaV4O12", "space_group": "Cm", "property": "orbital make-up of the electronic states", "method": {"name": "r²SCAN+U (U = 1 eV on V), with Löwdin's projections of the states", "program": "our DFT code", "known_error": "In our tests on eleven compounds of Cr to Ni, VASP's U, which acts on other orbitals than our DFT code's, gave the d states 1 to 9 points more of the valence edge, in one made the lowest empty state another band's, and moved the d states' centre up by up to 0.4 eV and the anion's p down by up to 0.6 in the five where those were compared, while another choice of orbitals often changes a share by 10 to 60% of itself."}, "notes": ["Our DFT code projects the states on free atoms' orbitals, made orthogonal by Löwdin's method, and our own script averages over energy, so counts and shares are approximate.", "A shell's centre is the mean energy of the middle 80% of its filled states, over all its element's atoms, and its marks are the means around their 10% and 90% points. Its count includes its share of the bonds, so a formally empty shell has one too.", "What a shell has below the lowest energy that is counted, as in the 2s bands of N, O and F, is left out, so its count can be short.", "Energies are from the valence-band top, and states are counted down to −12 eV. A shell may have gaps between its marks, so its centre is a mean and needn't be a level. Weight in a distant band can pull a mark far out, and the centre too.", "The U lowers the filled states of the shell that it acts on and raises the empty ones, so these figures depend on its size.", "The shares of the highest filled and the lowest empty state are means over any states that are degenerate with them. Those within 0.3 eV can differ, since a flatter band nearby can outweigh that state.", "The rest of the states lies in shells that aren't named, such as most elements' outer s, or in no orbital, as between the atoms. Most metals' empty p shells aren't projected on, so their neighbours' counts and shares take in part of that weight.", "The empty d shells of Sr and Ca are projected on for the shares, and not for the counts.", "The d shells of Sr and Ca are wide enough to take in part of the neighbours' states, so their weight in the filled states can be too high.", "The remaining notes are on the crystal's structure and ground state.", "r²SCAN+U can choose the wrong magnetic order, or give one to a crystal that really has none.", "A U can give moments to a compound with one d electron that really has none, as it does the metal SrVO₃, and VO₂, whose ions really pair.", "With a U, an order of the d orbitals can distort a crystal far more than it really does."], "caution": "The crystal's structure or ground state is in some doubt; see the notes after the results.", "structure": {"cell": {"a": 10.852, "b": 7.704, "c": 12.094, "beta": 116.46}, "sites": [["Sr", "4b", 0, 0.2492, 0], ["Sr", "4b", 0.1281, 0.2506, 0.7489], ["Sr", "4b", 0.2578, 0.2497, 0.4984], ["Ca", "4b", 0.377, 0.2495, 0.2478], ["V", "2a", 0.004, 0, 0.4973], ["V", "2a", 0.1292, 0, 0.2506], ["V", "2a", 0.2543, 0, 0.0012], ["V", "2a", 0.3792, 0, 0.7463], ["V", "2a", 0.5058, 0, 0.4936], ["V", "2a", 0.6287, 0, 0.2482], ["V", "2a", 0.7511, 0, 0.0032], ["V", "2a", 0.8776, 0, 0.7503], ["O", "2a", 0.0608, 0, 0.8654], ["O", "2a", 0.0829, 0, 0.3765], ["O", "2a", 0.1692, 0, 0.115], ["O", "2a", 0.1863, 0, 0.6233], ["O", "2a", 0.3178, 0, 0.8838], ["O", "2a", 0.324, 0, 0.3586], ["O", "2a", 0.4298, 0, 0.1405], ["O", "2a", 0.4369, 0, 0.615], ["O", "2a", 0.5706, 0, 0.8703], ["O", "2a", 0.5849, 0, 0.3887], ["O", "2a", 0.6718, 0, 0.1149], ["O", "2a", 0.6964, 0, 0.6347], ["O", "2a", 0.8239, 0, 0.8824], ["O", "2a", 0.8293, 0, 0.3621], ["O", "2a", 0.9292, 0, 0.1339], ["O", "2a", 0.9338, 0, 0.6164], ["O", "4b", 0.0047, 0.2501, 0.4945], ["O", "4b", 0.1289, 0.2571, 0.2508], ["O", "4b", 0.2514, 0.2487, 0.0055], ["O", "4b", 0.3776, 0.2403, 0.7495]], "relaxed_in": "r²SCAN+U (U = 1 eV on V)", "starting_structure": "a calculated one from the Materials Project"}, "values": {"filled_shells": {"V 3d": {"electrons_per_atom": 3.0, "centre_eV": -3.98, "lower_mark_eV": -6.0, "upper_mark_eV": -0.3}, "O 2p": {"electrons_per_atom": 5.1, "centre_eV": -3.89, "lower_mark_eV": -5.9, "upper_mark_eV": -2.0}}, "shares_within_0.3_eV_of_the_valence_band_top_percent": {"V 3d": 68, "O 2p": 28, "Sr 4d": 1, "Ca 3d": 1, "the rest": 2}, "shares_within_0.3_eV_of_the_conduction_band_bottom_percent": {"V 3d": 77, "O 2p": 20, "Sr 4d": 1, "the rest": 1}, "shares_of_the_highest_filled_state_percent": {"V 3d": 67, "O 2p": 28, "Sr 4d": 2, "the rest": 2}, "shares_of_the_lowest_empty_state_percent": {"V 3d": 84, "O 2p": 13, "Sr 4d": 1, "the rest": 1}}, "ground_state": {"method": "r²SCAN+U", "program": "our DFT code", "energy_above_hull_meV_per_atom": 29, "magnetic_order": "antiferromagnetic"}, "notes_on_the_results": {"notes": ["The remaining notes are on the crystal's structure and ground state.", "The crystal's relaxation began in space group Fmmm with 40 atoms in the primitive cell, and didn't keep that symmetry.", "The electrons with a U may settle in several states, and this is the lowest that a search found in this cell."]}, "run_times": {"this_property": ["Our DFT code, r²SCAN+U single point with density of states, 2 runs (80 atoms, 48 k-points, 320-point k-mesh for the density of states, spin-polarised): 41 to 81 min each on 16 vCPUs.", "Of these, the runs added for the analysis of the shells (methods run: r²SCAN+U) used 22 vCPU-hours.", "Of these, the runs added for the analysis of the band edges (methods run: r²SCAN+U) used 11 vCPU-hours.", "A calculation may also rest on runs that weren't added for it."]}}